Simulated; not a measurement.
{"formula": "Y12Ni5Ga", "space_group": "Immm", "property": "orbital make-up of the electronic states", "method": {"name": "r²SCAN, with Löwdin's projections of the states", "program": "our DFT code", "known_error": "In our tests on 61 crystals, our DFT code and VASP agreed within 0.05 eV on a centre and 1 point on a share nine times in ten, but another choice of orbitals often changes a share by 10 to 60% of itself, and typically moves a centre by 0.1 eV, or by 0.3 for an early metal's d and 0.7 for a metal's p."}, "notes": ["Our DFT code projects the states on free atoms' orbitals, made orthogonal by Löwdin's method, and our own script averages over energy, so counts and shares are approximate.", "A shell's centre is the mean energy of the middle 80% of its filled states, over all its element's atoms, and its marks are the means around their 10% and 90% points. Its count includes its share of the bonds, so a formally empty shell has one too.", "Energies are from the Fermi level, and states are counted down to −12 eV, or −17 for Y 4d, Ga 4s and Ga 4p. A shell may have gaps between its marks, so its centre is a mean and needn't be a level. Weight in a distant band can pull a mark far out, and the centre too.", "Densities of states are of both spins, and are converged to about 5%, except beside narrow peaks and in dips. Those at the Fermi level are averaged over about 0.1 eV, so beside a steep edge they take in its tail.", "The rest of the states lies in shells that aren't named, such as most elements' outer s, or in no orbital, as between the atoms. Most metals' empty p shells aren't projected on, so their neighbours' counts and shares take in part of that weight.", "The d shell of Y is wide enough to take in part of the neighbours' states, so its weight in the filled states and at the Fermi level can be too high."], "structure": {"cell": {"a": 9.332, "b": 9.605, "c": 9.8}, "sites": [["Y", "8l", 0, 0.1901, 0.215], ["Y", "8m", 0.3033, 0, 0.326], ["Y", "8n", 0.2945, 0.1815, 0], ["Ni", "2a", 0, 0, 0], ["Ni", "4g", 0, 0.363, 0], ["Ni", "4j", 0.5, 0, 0.1238], ["Ga", "2c", 0.5, 0.5, 0]], "relaxed_in": "r²SCAN", "starting_structure": "a calculated one from the Alexandria database"}, "values": {"filled_shells": {"Y 4d": {"electrons_per_atom": 2.1, "centre_eV": -1.51, "lower_mark_eV": -3.2, "upper_mark_eV": -0.2}, "Ni 3d": {"electrons_per_atom": 8.9, "centre_eV": -2.04, "lower_mark_eV": -2.7, "upper_mark_eV": -1.3}, "Ga 4s": {"electrons_per_atom": 1.2, "centre_eV": -6.0, "lower_mark_eV": -6.4, "upper_mark_eV": -4.0}, "Ga 4p": {"electrons_per_atom": 2.7, "centre_eV": -1.47, "lower_mark_eV": -3.0, "upper_mark_eV": -0.4}}, "states_at_the_fermi_level_per_eV_per_atom": 0.92, "mean_states_per_eV_per_atom_in_ranges_from_the_fermi_level": {"−1.5 to 0 eV": 0.89, "−0.3 to 0 eV": 0.78, "0 to 0.3 eV": 0.8, "0 to 1.5 eV": 1.09}, "shares_at_the_fermi_level_percent": {"Y 4d": 66, "Ni 3d": 11, "Ga 4p": 3, "the rest": 20}, "states_at_the_fermi_level_per_eV_per_atom_of_its_element": {"Y 4d": 0.9, "Ni 3d": 0.37, "Ga 4s": 0.013, "Ga 4p": 0.56}}, "ground_state": {"method": "r²SCAN", "program": "our DFT code", "energy_above_hull_meV_per_atom": 6, "magnetic_order": "none"}, "notes_on_the_results": {"notes": ["Within 1.5 eV of the Fermi level the density of states, per eV and atom and averaged over about 0.1 eV, is highest (1.55) at +1.25 eV. Within 1.5 eV of the Fermi level it is lowest (0.62) at −1.10 eV."]}, "run_times": {"this_property": ["Our DFT code, r²SCAN single point with density of states (18 atoms, 6×6×6 k-mesh, 10×10×10 k-mesh for the density of states): 91 s on 16 vCPUs (AMD EPYC)."]}}